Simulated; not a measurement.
{"formula": "Ni2Rh3Ir", "space_group": "P4/mmm", "property": "magnetic ordering temperature, exchange couplings and magnons", "method": {"name": "r²SCAN linear response, with a classical Monte Carlo", "program": "The DFT code and UppASD 6.0.2"}, "notes": ["The spins are turned slightly, with all the electrons free to relax, and the energy is mapped on E = −Σ J e·e over pairs of unit vectors, so a positive J favours parallel spins.", "The Curie–Weiss temperature is much rougher than an ordering temperature, and can have the wrong sign where couplings compete.", "A coupling's neighbours are the number of such pairs that an atom of its first site has, on average.", "An element's sites are numbered as they come in the structure.", "The values leave out spin–orbit coupling.", "The remaining notes are on the crystal's structure and ground state.", "The magnetic orders were compared without spin–orbit coupling, which is strong on Rh, and can change which is lowest.", "r²SCAN can give a metal moments that are too large, or that the real one lacks, and can choose the wrong order."], "caution": "Some of these results are doubtful; see the notes after them.", "values": {"neel_temperature_K": 675, "mean_field_temperature_K": 1020, "curie_weiss_temperature_K": 920, "model_keeps_the_order": true, "magnon_bandwidth_meV": 1110, "mean_spins_with_what_they_induce_μB": {"Ni": 0.93, "Rh1": 0.89, "Rh2": 0.39}, "chief_couplings": [{"pair": "Ni–Rh1", "distance_Å": 2.58, "neighbours": 4, "spins": "parallel", "J_meV": 23.5}, {"pair": "Ni–Rh1", "distance_Å": 4.57, "neighbours": 8, "spins": "parallel", "J_meV": 3.0}, {"pair": "Ni–Rh2", "distance_Å": 2.61, "neighbours": 4, "spins": "parallel", "J_meV": 8.2}, {"pair": "Ni–Ni", "distance_Å": 2.67, "neighbours": 4, "spins": "parallel", "J_meV": 20.3}, {"pair": "Ni–Ni", "distance_Å": 3.51, "neighbours": 1, "spins": "parallel", "J_meV": -5.8}, {"pair": "Rh1–Rh1", "distance_Å": 2.67, "neighbours": 4, "spins": "parallel", "J_meV": 33.4}, {"pair": "Rh1–Rh1", "distance_Å": 5.34, "neighbours": 4, "spins": "parallel", "J_meV": -6.3}, {"pair": "Rh2–Rh2", "distance_Å": 2.67, "neighbours": 4, "spins": "parallel", "J_meV": 2.6}, {"pair": "Rh2–Rh2", "distance_Å": 5.34, "neighbours": 4, "spins": "opposed", "J_meV": -2.9}, {"pair": "Rh2–Rh2", "distance_Å": 5.34, "neighbours": 4, "spins": "parallel", "J_meV": -1.7}]}, "structure": {"cell": {"a": 2.669, "c": 10.897}, "sites": [["Ni", "2g", 0, 0, 0.1609], ["Rh", "1c", 0.5, 0.5, 0], ["Rh", "2h", 0.5, 0.5, 0.3262], ["Ir", "1b", 0, 0, 0.5]], "relaxed_in": "r²SCAN", "starting_structure": "a calculated one from the Alexandria database"}, "ground_state": {"method": "r²SCAN", "program": "dft", "energy_above_hull_meV_per_atom": 41, "magnetic_order": "antiferromagnetic", "kind_of_order_is_decided_in_this_method": false}, "notes_on_the_results": {"notes": ["In this calculation it is a metal.", "All of one atom's couplings add up to: Ni +232, Rh1 +332, Rh2 +55.5 meV. In such a sum each counts as positive where it favours this order. The model fades them out between 12 and 24 Å, and each sum is of the faded ones, though the chief couplings are given whole. In the model, parallel spins lie 1.9 meV per spin above this order, with the structure held.", "This order isn't quite stable in the model, but cooling it in UppASD finds nothing that is lower by a thousandth of its energy.", "In one direction its order has next to no stiffness, since its layers or chains are hardly coupled or since couplings cancel, and a lone layer or chain of such spins never quite orders. So the Monte Carlo's figure is only an estimate: the temperature at which the order spreads across the finite sample that was simulated, or across one of its layers. Whether and where the real crystal orders would depend on its anisotropy and on quantum fluctuations, which are left out.", "The magnons are from linear spin-wave theory without anisotropy, and a softer mode lies below the long waves, so no speed is given for them. The higher magnons would be broadened by the electrons' spin flips. The model holds these small moments at a fixed size, so its magnons may be far off.", "The response is on a k-mesh of 648 points, with a smearing of 0.1 eV.", "Moments this small change their size as they turn, which the model leaves out, so the temperatures may be wrong by a factor of two or more.", "A metal's distant couplings converge slowly. In our test on 142 metals of up to 16 atoms, by the force theorem, a k-mesh 1.5 times as fine, with the couplings faded out by 36 Å, changed the mean-field temperature by a median 1%. It changed those stiffnesses and magnon speeds that we would give as values by a median 3%, and one in ten by over 14%, and it reversed the order's stability against small turns in 9 of the metals.", "The remaining notes are on the crystal's structure and ground state.", "The magnetic order is undecided, since the lowest states are too close to rank with confidence."]}, "run_times": {"this_property": ["r²SCAN single point (12 atoms, 98 k-points, spin-polarised, light settings): 31 s on 4 vCPUs (Intel Xeon).", "r²SCAN single point with exchange couplings (12 atoms, 648 k-points, spin-polarised): 11 min on 16 vCPUs (Intel Xeon).", "UppASD, classical Heisenberg Monte Carlo temperature scan with the model's ground state and spin waves (10 spins and 18,604 couplings per cell, supercells of some thousands of spins): 48 min on 4 vCPUs (AMD EPYC).", "Together these used 6.2 vCPU-hours."]}}